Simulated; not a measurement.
{"formula": "Cs2NaAlCl6", "space_group": "Fm-3m", "property": "electric field gradients and quadrupole couplings", "method": {"name": "r²SCAN+rVV10", "program": "dft", "known_error": "In our tests on 74 crystals, 83 quadrupole couplings of various elements lay typically 10% from the measured ones, and within 25% four times in five, though small ones can be far off."}, "notes": ["The gradients are for atoms at rest. Vzz is the tensor's principal value of largest size. A coupling is the size of eQVzz/h, for the isotope's tabulated quadrupole moment Q (Stone, IAEA, INDC(NDS)-0833, 2021).", "The remaining notes are on the crystal's structure and ground state.", "The gap of a halide in r²SCAN+rVV10 is typically 25 to 35% too narrow, by our tests."], "values": {"sites": {"Cs": {"Vzz_1e21_V_per_m2": 0.0}, "Na": {"Vzz_1e21_V_per_m2": 0.0}, "Al": {"Vzz_1e21_V_per_m2": 0.0}, "Cl": {"Vzz_1e21_V_per_m2": 11.4, "asymmetry": 0.0, "Vzz_axis": "along ⟨100⟩ (towards a neighbouring Al)", "isotope": "35Cl", "quadrupole_coupling_size_MHz": 22.4, "highest_NQR_line_MHz": 11.2}}}, "structure": {"cell": {"a": 10.187}, "sites": [["Cs", "8c", 0.25, 0.25, 0.25], ["Na", "4a", 0, 0, 0], ["Al", "4b", 0.5, 0.5, 0.5], ["Cl", "24e", 0.2704, 0, 0]], "relaxed_in": "r²SCAN+rVV10", "starting_structure": "a calculated one from the Open Quantum Materials Database"}, "ground_state": {"method": "r²SCAN+rVV10", "program": "dft", "energy_above_hull_meV_per_atom": 0, "magnetic_order": "none"}, "notes_on_the_results": {"notes": ["Among the atoms of Cl, Vzz lies along 3 different directions.", "By Löwdin's projections, Cl's p orbital along the axis of Vzz holds 1.72 electrons, and the two across it 1.88 each on average. These counts move charge from anions to cations, so they compare only between sites with like neighbours, and to about 0.03 electron. In our tests an imbalance of under 0.2 electron followed the gradient poorly."]}, "run_times": {"this_property": ["r²SCAN+rVV10 single point with electric field gradients (10 atoms, 5×5×5 k-mesh): 12 s on 4 vCPUs (AMD EPYC).", "r²SCAN+rVV10 single point (10 atoms, 5×5×5 k-mesh): 10 s on 4 vCPUs (AMD EPYC).", "Together these used 88 vCPU-seconds."]}}